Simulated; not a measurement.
{"formula": "CaVF4", "space_group": "C2/c", "property": "electric field gradients and quadrupole couplings", "method": {"name": "r²SCAN+U (U = 1 eV on V)", "program": "dft", "known_error": "In our tests on 74 crystals, none a known magnet or with a U, 83 quadrupole couplings lay typically 10% from the measured ones, but small ones can be far off, and in four salts with nearly degenerate d orbitals Fe's Mössbauer splittings were mostly 1.6 to 3 times too large."}, "notes": ["The gradients are for atoms at rest. Vzz is the tensor's principal value of largest size. A coupling is the size of eQVzz/h, for the isotope's tabulated quadrupole moment Q (Stone, IAEA, INDC(NDS)-0833, 2021). A site's number counts its element's sites in the structure's order.", "The gradients are those of the magnetic state, whose order, uneven filling of the orbitals or slight distortion can give a site a gradient or an asymmetry that the structure's symmetry forbids. Where it makes a site's atoms differ, the largest is given. An NQR line leaves out the hyperfine field of that order, which would split it.", "The remaining notes are on the crystal's structure and ground state.", "In our tests on five chlorides and bromides, the gap in r²SCAN with a U was up to 1.5 eV too narrow. We have tested no fluoride, whose gap may be several eV too narrow.", "r²SCAN+U can choose the wrong magnetic order, or give one to a crystal that really has none."], "caution": "The crystal's structure or ground state is in some doubt; see the notes after the results.", "values": {"sites": {"Ca": {"Vzz_1e21_V_per_m2": 0.55, "asymmetry": 0.24, "isotope": "43Ca", "quadrupole_coupling_size_MHz": 0.546, "highest_NQR_line_MHz": 0.116}, "V": {"Vzz_1e21_V_per_m2": -6.64, "asymmetry": 0.57, "Vzz_axis": "towards a neighbouring F", "isotope": "51V", "quadrupole_coupling_size_MHz": 8.35, "highest_NQR_line_MHz": 1.73}, "F1": {"Vzz_1e21_V_per_m2": 2.91, "asymmetry": 0.73}, "F2": {"Vzz_1e21_V_per_m2": -3.27, "asymmetry": 0.53}}}, "structure": {"cell": {"a": 11.661, "b": 5.317, "c": 5.365, "beta": 113.18}, "sites": [["Ca", "4e", 0, 0.2459, 0.25], ["V", "4c", 0.25, 0.25, 0], ["F", "8f", 0.1093, 0.4477, 0.0289], ["F", "8f", 0.1443, 0.0331, 0.6425]], "relaxed_in": "r²SCAN+U (U = 1 eV on V)", "starting_structure": "a calculated one from the Alexandria database"}, "ground_state": {"method": "r²SCAN+U", "program": "dft", "energy_above_hull_meV_per_atom": 70, "magnetic_order": "ferromagnetic", "kind_of_order_is_decided_in_this_method": false}, "notes_on_the_results": {"notes": ["By Löwdin's projections, V's d orbitals hold 3.45 electrons, and dxy + dx²−y² − (dxz + dyz)/2 − dz² is −0.05, with z along the axis of Vzz. These counts move charge from anions to cations, so they compare only between sites with like neighbours, and to about 0.03 electron. A positive imbalance makes Vzz more positive, but uneven p orbitals, which aren't counted, often outweigh it.", "The remaining notes are on the crystal's structure and ground state.", "The magnetic order is undecided, since the lowest states are too close to rank with confidence.", "The gap depends on the order: in r²SCAN+U and on the same k-points, another state, with opposed spins and no net moment, has a gap that is 0.17 eV wider."]}, "run_times": {"this_property": ["r²SCAN+U single point with electric field gradients (12 atoms, 256 k-points, spin-polarised): 17 s on 16 vCPUs (AMD EPYC).", "r²SCAN+U single point (12 atoms, 256 k-points, spin-polarised): 20 s on 16 vCPUs (AMD EPYC).", "Together these used 9.9 vCPU-minutes."]}}